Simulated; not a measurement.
{"formula": "Ba5SnI4", "space_group": "I4/m", "property": "orbital make-up of the electronic states", "method": {"name": "r²SCAN+rVV10, with Löwdin's projections of the states", "program": "our DFT code", "known_error": "In our tests on 61 crystals, our DFT code and VASP agreed within 0.05 eV on a centre and 1 point on a share nine times in ten, but another choice of orbitals often changes a share by 10 to 60% of itself, and typically moves a centre by 0.1 eV, or by 0.3 for an early metal's d and 0.7 for a metal's p."}, "notes": ["Our DFT code projects the states on free atoms' orbitals, made orthogonal by Löwdin's method, and our own script averages over energy, so counts and shares are approximate.", "A shell's centre is the mean energy of the middle 80% of its filled states, over all its element's atoms, and its marks are the means around their 10% and 90% points. Its count includes its share of the bonds, so a formally empty shell has one too.", "Energies are from the Fermi level, and states are counted down to −17 eV. A shell may have gaps between its marks, so its centre is a mean and needn't be a level. Weight in a distant band can pull a mark far out, and the centre too.", "Densities of states are of both spins, and are converged to about 5%, except beside narrow peaks and in dips. Those at the Fermi level are averaged over about 0.1 eV, so beside a steep edge they take in its tail.", "The rest of the states lies in shells that aren't named, such as most elements' outer s, or in no orbital, as between the atoms. Most metals' empty p shells aren't projected on, so their neighbours' counts and shares take in part of that weight.", "The empty d shell of Ba is projected on for the shares, and not for the counts.", "The d shell of Ba is wide enough to take in part of the neighbours' states, so its weight at the Fermi level can be too high.", "These states are calculated without spin–orbit coupling, which would split Ba 5p, I 5p and Sn 5p."], "values": {"filled_shells": {"Ba 5p": {"electrons_per_atom": 6.0, "centre_eV": -14.99, "lower_mark_eV": -15.5, "upper_mark_eV": -14.6}, "Sn 5s": {"electrons_per_atom": 1.7, "centre_eV": -6.66, "lower_mark_eV": -7.0, "upper_mark_eV": -6.0}, "Sn 5p": {"electrons_per_atom": 4.5, "centre_eV": -1.24, "lower_mark_eV": -2.3, "upper_mark_eV": -1.0}, "I 5p": {"electrons_per_atom": 5.7, "centre_eV": -5.55, "lower_mark_eV": -6.0, "upper_mark_eV": -5.2}}, "states_at_the_fermi_level_per_eV_per_atom": 0.43, "mean_states_per_eV_per_atom_in_ranges_from_the_fermi_level": {"−1.5 to 0 eV": 0.5, "−0.3 to 0 eV": 0.36, "0 to 0.3 eV": 0.55, "0 to 1.5 eV": 0.81}, "shares_at_the_fermi_level_percent": {"Ba 5d": 85, "Sn 5p": 4, "I 5p": 3, "the rest": 8}, "states_at_the_fermi_level_per_eV_per_atom_of_its_element": {"Ba 5d": 0.74, "Sn 5s": 0.003, "Sn 5p": 0.17, "I 5p": 0.034}}, "structure": {"cell": {"a": 11.117, "c": 6.997}, "sites": [["Ba", "2a", 0, 0, 0], ["Ba", "8h", 0.2153, 0.3998, 0], ["Sn", "2b", 0, 0, 0.5], ["I", "8h", 0.0946, 0.6933, 0]], "relaxed_in": "r²SCAN+rVV10", "starting_structure": "a calculated one from the Alexandria database"}, "ground_state": {"method": "r²SCAN+rVV10", "program": "our DFT code", "energy_above_hull_meV_per_atom": 0, "magnetic_order": "none"}, "notes_on_the_results": {"notes": ["Within 1.5 eV of the Fermi level the density of states, per eV and atom and averaged over about 0.1 eV, is highest (1.53) at −1.25 eV. It stays above half of that from −1.38 to −1.02 eV. Within 1.5 eV of the Fermi level it is lowest (0.068) at −0.80 eV."]}, "run_times": {"this_property": ["Our DFT code, r²SCAN+rVV10 single point with density of states, 2 runs (10 atoms, 6×6×6 k-mesh, 11×11×11 k-mesh for the density of states): 68 to 69 s each on 16 vCPUs (Intel Xeon).", "Of these, the runs added for the analysis of the shells (methods run: r²SCAN+rVV10) used 18 vCPU-minutes.", "Of these, the runs added for the analysis of the Fermi level (methods run: r²SCAN+rVV10) used 18 vCPU-minutes.", "A calculation may also rest on runs that weren't added for it."]}}